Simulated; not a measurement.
{"formula": "TiVO4", "space_group": "P2_1/c", "property": "band gap", "method": {"name": "HSE06, without phonons or spin–orbit coupling", "program": "dft", "known_error": "In our tests on seven magnetic oxides of Ti or V, HSE06's gap was 0.9 to 2.2 eV wider than the measured one."}, "notes": ["The least direct gap is taken within one spin.", "HSE06's band edges were sought on its k-mesh, at points where the ground state's bands lie at or near their edges, and where its own levels pointed to a narrower gap. So a place that symmetry doesn't fix is usually taken from those bands, and is only rough.", "HSE06 can hold up moments and open a false gap in a compound that is really a metal, as many with one d electron or a mixed valence are.", "Coordinates of k are in the reciprocal axes of the conventional cell.", "The remaining notes are on the crystal's structure and ground state.", "A real form can lie above another if it is made at high pressure or temperature. DFT can also misrank two forms, as r²SCAN puts rutile above anatase, and hcp Co above bcc.", "r²SCAN+U can choose the wrong magnetic order, or give one to a crystal that really has none.", "A U can give moments to a compound with one d electron that really has none, as it does the metal SrVO₃, and VO₂, whose ions really pair."], "structure": {"cell": {"a": 7.34, "b": 4.629, "c": 9.663, "beta": 128.86}, "sites": [["Ti", "4e", 0.1049, 0.0247, 0.1867], ["V", "4e", 0.3663, 0.0047, 0.5799], ["O", "4e", 0.1174, 0.7148, 0.8574], ["O", "4e", 0.1279, 0.2199, 0.0196], ["O", "4e", 0.3734, 0.1877, 0.3962], ["O", "4e", 0.3794, 0.749, 0.7222]], "relaxed_in": "r²SCAN+U (U = 1.4 eV on Ti and 1 eV on V)", "starting_structure": "a calculated one from the Alexandria database"}, "values": {"band_gap_eV": 2.37, "gap_type": "indirect, but nearly direct", "valence_top_at": "zone-boundary point k = (0.5, 0, 0)", "conduction_bottom_at": "near k = (0, 0, 0.33)", "least_direct_gap_eV": 2.39, "least_direct_gap_at": "zone-boundary point k = (0.5, 0, 0)", "sizes_of_the_largest_moments_within_atomic_spheres_μB": {"V": 0.77}}, "ground_state": {"method": "r²SCAN+U", "program": "dft", "energy_above_hull_meV_per_atom": 55, "band_gap_eV": 0.84, "magnetic_order": "ferromagnetic"}, "notes_on_the_results": {"notes": ["Both edges belong to the majority spin.", "The remaining notes are on the crystal's structure and ground state.", "Another structure of this formula, one from Alexandria in space group C2/m, lies 49 meV per atom below the crystal."]}, "run_times": {"this_property": ["HSE06 single point with band energies, 2 runs (24 atoms, 45 k-points, spin-polarised): 1.7 min (bands at 2 k-points) and 1.9 min (bands at 7 k-points) on 16 vCPUs (Intel Xeon)."]}}